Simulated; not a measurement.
{"formula": "(NH4)2C8O4F4", "space_group": "C2/m", "property": "band gap under pressure", "method": {"name": "r²SCAN+rVV10, from cells of slightly less and more volume with the shape and atoms relaxed, at 0 K", "program": "dft", "known_error": "In our tests of r²SCAN on nine mostly stiff crystals without moments, the gap's dE/d ln V was on average 1.0 eV from the measured one and its dE/dP 7 meV per GPa, though a soft crystal's error per GPa can be many times that."}, "notes": ["Its molecules, chains or layers are only weakly bound to one another, so the modulus, and any slope per GPa, is rough.", "The remaining notes are on the crystal's structure and ground state.", "In a crystal of molecules, the gap in r²SCAN+rVV10 was typically 35 to 45% narrower than by G₀W₀ in our tests."], "values": {"gap_slope_with_pressure_meV_per_GPa": -145, "gap_slope_with_log_volume_eV": 3.64, "least_direct_gap_slope_with_log_volume_eV": 1.0, "hydrostatic_bulk_modulus_GPa": 25.2}, "structure": {"cell": {"a": 6.636, "b": 19.613, "c": 3.515, "beta": 92.63}, "sites": [["C", "4g", 0, 0.0726, 0], ["C", "4g", 0, 0.1495, 0], ["C", "8j", 0.1688, 0.0353, 0.1248], ["H", "8j", 0.0742, 0.2619, 0.6949], ["H", "8j", 0.1057, 0.3228, 0.3688], ["O", "8j", 0.1568, 0.1789, 0.8998], ["N", "4h", 0, 0.2939, 0.5], ["F", "8j", 0.1653, 0.433, 0.7374]], "relaxed_in": "r²SCAN+rVV10", "starting_structure": "a measured one from the Crystallography Open Database"}, "ground_state": {"method": "r²SCAN+rVV10", "program": "dft", "energy_above_hull_meV_per_atom": 203, "band_gap_eV": 3.34, "magnetic_order": "none"}, "notes_on_the_results": {"notes": ["With 2% less and more volume (steps of 0.02 in ln V), and the shape and atoms relaxed, the pressure changes by +0.54 and −0.47 GPa, which is a bulk modulus of 25.2 GPa. Each 1% of volume changes a by 0.06%, b by 0.10% and c by 0.84%, and the angles too.", "The r²SCAN+rVV10 gap changes by −76 meV when squeezed and by +70 meV when stretched, so dE/d ln V is 3.64 eV and dE/dP is −144.5 meV per GPa.", "The least direct gap changes by −18 meV when squeezed and by +22 meV when stretched, so its dE/d ln V is 1.00 eV and its dE/dP is −39.8 meV per GPa.", "The remaining notes are on the crystal's structure and ground state.", "Its volume ends 6% smaller than in the measured structure from which it began. The calculation leaves out thermal and zero-point expansion."]}, "run_times": {"this_property": ["r²SCAN+rVV10 relaxation in a fixed cell, 7 runs (26 atoms, 168 k-points): from 6 s (1 step) to 27 s (7 steps) on 16 vCPUs, summing to 2.0 min.", "r²SCAN+rVV10 single point with band energies, 3 runs (26 atoms, 48 k-points, bands at 74 k-points): 7 to 11 s each on 16 vCPUs (Intel Xeon), summing to 26 s.", "Together these used 39 vCPU-minutes."]}}